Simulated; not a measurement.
{"formula": "Cs(BF4)2", "space_group": "C2/m", "property": "magnetocrystalline anisotropy and orbital moments", "method": {"name": "r²SCAN with spin–orbit coupling, by second variation with a local stand-in for r²SCAN's exchange–correlation kernel in the spins' response", "program": "dft", "known_error": "Our tests hardly cover such a crystal, and so don't give its error."}, "notes": ["These values belong to the calculated collinear order, which may well not be the real one, and another order would have others.", "Orbital moments are means over a site's atoms, within atomic spheres, in second variation, and positive where parallel to the atom's spin.", "The finest k-mesh has 384 points, with 106 empty bands and a smearing of 0.05 eV.", "The anisotropy is for 0 K, and includes the dipolar energy. We haven't tested the orbital moments against measurements.", "An element's sites are numbered as they come in the structure.", "The remaining notes are on the crystal's structure and ground state.", "Where the moments lie on non-metals, the gap in r²SCAN can be far narrower than a hybrid functional's.", "r²SCAN can choose the wrong magnetic order, or give one to a crystal that really has none."], "caution": "Some of these results are doubtful; see the notes after them.", "structure": {"cell": {"a": 8.592, "b": 6.88, "c": 7.326, "beta": 123.37}, "sites": [["Cs", "2a", 0, 0, 0], ["B", "4i", 0.2524, 0, 0.7129], ["F", "4i", 0.2134, 0, 0.5043], ["F", "4i", 0.4638, 0, 0.8435], ["F", "8j", 0.199, 0.1656, 0.7675]], "relaxed_in": "r²SCAN", "starting_structure": "a calculated one from the Alexandria database"}, "values": {"anisotropy_constant_MJ_per_m3": 0.0069, "anisotropy_energy_meV_per_magnetic_atom": 0.0039, "easy_axis": "[0.20 0 1]", "hard_axis": "[1 0 0.43]", "direction_is_clear_of_the_known_error": false, "spin_magnetisation_T": 0.06, "orbital_moments_μB": {"spins along [0.20 0 1]": {"F2": 0.0}, "spins along b": {"F2": 0.003}}}, "ground_state": {"method": "r²SCAN", "program": "dft", "energy_above_hull_meV_per_atom": 38, "magnetic_order": "ferromagnetic", "kind_of_order_is_decided_in_this_method": false}, "notes_on_the_results": {"notes": ["These values may be far off, even in sign, since it is an insulator in which F's moment isn't that of a d shell.", "Spin–orbit coupling is added to the collinear state by second variation. In r²SCAN the spin moments within atomic spheres are F1 0.07, F2 0.37 μB. Without spin–orbit coupling, and on a rough k-mesh, the gap is about 1.1 eV.", "The easiest direction comes out as [0.20 0 1]. Spins along b cost 0.0039 meV per magnetic atom more, and along [1 0 0.43], the hardest, 0.0076. The barrier between the first two is K = 0.0069 MJ/m³. K is less than semilocal functionals usually miss by in an insulator, so which direction is easier isn't settled.", "In meV per magnetic atom, the energy along b less that along [0.20 0 1] is made of +0.0020 from spin–orbit coupling in second variation and +0.0019 from the dipolar fields of every atom's moment, an anion's too (without a sample's shape). Half the change in each element's spin–orbit energy is Cs +0.0000, B +0.0000, F +0.0021. That splits what two elements cause together equally between them, and would add up to the first part if second order were exact.", "The anisotropy field 2|K|/M would be 0.271 T and the hardness 1.45, but no field, magnetic hardness or energy product is given as a value, since K's sign isn't settled.", "The remaining notes are on the crystal's structure and ground state.", "The magnetic order is undecided, since the lowest states are too close to rank with confidence."]}, "run_times": {"this_property": ["r²SCAN single point with force-theorem magnetic anisotropy (11 atoms, 48 k-points, spin-polarised): 41 s on 4 vCPUs (Intel Xeon).", "r²SCAN single point with force-theorem magnetic anisotropy (11 atoms, 48 k-points, 384-point k-mesh for the non-self-consistent bands, spin-polarised): 40 s on 16 vCPUs (Intel Xeon).", "pymatgen, Ewald sums of magnetic dipoles: 1 s on 4 vCPUs (AMD EPYC).", "Together these used 13 vCPU-minutes."]}}